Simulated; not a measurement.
{"formula": "K4NaI5", "space_group": "R-3m", "property": "spin–orbit splittings at the band edges", "method": {"name": "r²SCAN with spin–orbit coupling", "program": "dft", "known_error": "In our tests on 11 semiconductors with no atom heavier than tellurium, r²SCAN's split-off energies were typically 5% under the measured ones (in Carrier and Wei, arXiv:cond-mat/0403409), while its gaps are usually too narrow, and its spin splittings have had only one test against measurement (Sakano et al., arXiv:1205.3005)."}, "notes": ["The bands, and so the gap, were made self-consistent with spin–orbit coupling, with no atom moved.", "The crystal has an inversion, which with time reversal keeps every level twofold, so no band's spins are split.", "The remaining notes are on the crystal's structure and ground state.", "The gap of a halide in r²SCAN+rVV10 is typically 25 to 35% too narrow, by our tests.", "With spin–orbit coupling a gap in r²SCAN+rVV10 is usually too narrow, so it needn't be nearer the real one than the gap without."], "caution": "Some of these results are doubtful; see the notes after them.", "structure": {"cell": {"a": 4.851, "c": 60.073}, "sites": [["K", "6c", 0, 0, 0.2012], ["K", "6c", 0, 0, 0.3965], ["Na", "3a", 0, 0, 0], ["I", "3b", 0, 0, 0.5], ["I", "6c", 0, 0, 0.0977], ["I", "6c", 0, 0, 0.3047]], "relaxed_in": "r²SCAN+rVV10", "starting_structure": "a calculated one from the Alexandria database"}, "values": {"r²SCAN_gap_without_the_coupling_eV": 4.58, "r²SCAN_gap_with_the_coupling_eV": 4.27, "valence_top_at": "Γ", "conduction_bottom_at": "Γ", "valence_spin_splitting_meV": 0, "valence_spin_splitting_coefficient_α_eV_Å": 0, "conduction_spin_splitting_meV": 0, "conduction_spin_splitting_coefficient_α_eV_Å": 0}, "ground_state": {"method": "r²SCAN+rVV10", "program": "dft", "energy_above_hull_meV_per_atom": 6, "magnetic_order": "none"}, "notes_on_the_results": {"notes": ["Without the coupling, the valence edge at Γ has three levels within 22 meV. With it, the second pair of levels there lies 12 meV lower than the first, and the third 144 meV lower. The closest fit to one threefold level has a split-off energy of 136 meV. That doesn't count as a value, since without the coupling another level lies only 121 meV beyond them, and may be among those pairs.", "Without the coupling, the conduction edge isn't a threefold level that lies clear of the other bands, so it gets no split-off energy."]}, "run_times": {"this_property": ["r²SCAN single point, 2 runs (10 atoms): 10 s (25 k-points) and 12 s (121 k-points) on 4 vCPUs (Intel Xeon).", "r²SCAN single point with band energies, 2 runs (10 atoms, 25 k-points): 15 s (bands at 10 k-points) and 18 s (bands at 39 k-points) on 4 vCPUs (Intel Xeon).", "r²SCAN+SOC single point with band energies (10 atoms, 25 k-points, with a search for the band edges over many further k-points): 18 s on 16 vCPUs (Intel Xeon).", "Together these used 8.5 vCPU-minutes."]}}